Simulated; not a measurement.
{"formula": "Ba3Bi2RuO9", "space_group": "P-1", "property": "band gap", "method": {"name": "HSE06, without phonons or spin–orbit coupling", "program": "dft", "known_error": "In our one test on a magnet of a 4d or 5d metal HSE06's gap was about 2 eV wider than the measured one, and in 44 magnetic insulators of 3d metals it missed by 0.7 eV on average."}, "notes": ["HSE06's band edges were sought on its k-mesh, at points where the ground state's bands lie at or near their edges, and where its own levels pointed to a narrower gap. So a place that symmetry doesn't fix is usually taken from those bands, and is only rough.", "Spin–orbit coupling, which is left out, may change this gap.", "Coordinates of k are in the reciprocal axes of the conventional cell.", "The remaining notes are on the crystal's structure and ground state.", "The magnetic orders were compared without spin–orbit coupling, which is strong on Ru, and can change which is lowest.", "r²SCAN can choose the wrong magnetic order, or give one to a crystal that really has none."], "structure": {"cell": {"a": 6.026, "b": 8.602, "c": 10.51, "alpha": 65.68, "beta": 72.88, "gamma": 89.48}, "sites": [["Ba", "2i", 0.1787, 0.4173, 0.6565], ["Ba", "2i", 0.1741, 0.9297, 0.6578], ["Ba", "2i", 0.5003, 0.7616, 0.0049], ["Bi", "1a", 0, 0, 0], ["Bi", "1c", 0, 0.5, 0], ["Bi", "2i", 0.3282, 0.3303, 0.33], ["Ru", "2i", 0.3315, 0.8344, 0.3331], ["O", "2i", 0.0079, 0.7533, 0.4647], ["O", "2i", -0.0298, 0.7296, 0.0241], ["O", "2i", 0.088, 0.3913, 0.1974], ["O", "2i", 0.212, 0.9284, 0.1623], ["O", "2i", 0.3534, 0.6139, 0.3196], ["O", "2i", 0.3469, 0.0761, 0.8065], ["O", "2i", 0.3076, 0.0579, 0.3511], ["O", "2i", 0.3571, 0.5844, 0.8732], ["O", "2i", 0.4543, 0.7465, 0.4989]], "relaxed_in": "r²SCAN", "starting_structure": "a calculated one from the Materials Project"}, "values": {"band_gap_eV": 1.28, "gap_type": "indirect", "valence_top_at": "Γ", "conduction_bottom_at": "zone-boundary point k = (0.5, 0.5, 0.5)", "least_direct_gap_eV": 1.33, "least_direct_gap_at": "near k = (0.49, 0.5, 0.75)", "band_gap_with_spin_orbit_eV": null}, "ground_state": {"method": "r²SCAN", "program": "dft", "energy_above_hull_meV_per_atom": 2, "band_gap_eV": 0.8, "band_gap_with_spin_orbit_eV": 0.7, "magnetic_order": "antiferromagnetic"}, "notes_on_the_results": {"notes": ["HSE06 with spin–orbit coupling isn't set up here for magnets. The change that the coupling makes in r²SCAN would leave a gap of 1.18 eV, but what it does to this partly filled shell there needn't hold in HSE06."]}, "run_times": {"this_property": ["HSE06 single point with band energies (30 atoms, 16 k-points, bands at 5 k-points, spin-polarised): 3.2 min on 16 vCPUs (AMD EPYC).", "PBEsol+U single point (30 atoms, 8 k-points, spin-polarised): 30 s on 4 vCPUs (AMD EPYC).", "HSE06 single point (30 atoms, 16 k-points, spin-polarised): 14 min on 16 vCPUs (AMD EPYC).", "Together these used 4.7 vCPU-hours."]}}